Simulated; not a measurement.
{"formula": "Ba2BiSb2", "space_group": "Immm", "property": "optical response and colour of a metal", "method": {"name": "r²SCAN+rVV10", "program": "dft", "known_error": "In our tests on 21 metals, its reflectance near 633 nm missed the measured one by 4 percentage points in the median, but by 19 to 28 in copper, TiN and AuAl₂, and in an earlier test by 38 in VN."}, "notes": ["The spectrum is that of independent particles, without local fields or spin–orbit coupling. The free electrons' damping isn't calculated, but taken as 0.1 eV. The transitions between bands are smeared by 0.1 eV, and their lifetimes, which would smooth peaks and dips, are left out.", "The lowest plasmon is taken as the first energy at which ε₁ rises through zero with an ε₂ under 2, or under 5 if that zero is sharp. The strongest peak of energy loss can lie far higher. Over 8 eV ε₁ often grazes zero, so the plasmon can be many eV wide, and another zero could have counted. Its energy hasn't been tested against measurement."], "values": {"unscreened_plasma_energy_of_free_electrons_eV": 3.69, "least_unscreened_plasma_energy_over_polarisations_eV": 0.94, "polarisation_of_plasmon_and_onset": "along b", "lowest_plasmon_eV": 10.49, "interband_onset_eV": null, "reflectance_percent": {"450 nm": 48, "550 nm": 46, "633 nm": 47, "650 nm": 48}, "permittivity_at_633_nm": {"ε1": 2.5, "ε2": 12}, "interband_ε2": {"0.5 eV": 7.7, "0.75 eV": 7.2, "1 eV": 7.5, "1.25 eV": 12, "1.5 eV": 18, "2 eV": 11, "3 eV": 12, "5 eV": 6.6}, "colour_CIELAB": {"L*": 74, "a*": 2, "b*": -2, "C*": 2}, "sunlight_absorbed_by_an_opaque_piece_percent": 54, "daylight_through_a_10_nm_film_percent": 33, "width_of_hyperbolic_range_eV": 0.39, "absorption_of_a_small_sphere_in_water_um2_per_um3": {"400 to 700 nm": 13, "700 to 1350 nm": 4.0}, "mean_interband_ε2_from_800_to_2500_nm": 10}, "structure": {"cell": {"a": 4.771, "b": 7.622, "c": 10.057}, "sites": [["Ba", "4i", 0, 0, 0.2796], ["Bi", "2b", 0, 0.5, 0.5], ["Sb", "4g", 0, 0.2982, 0]], "relaxed_in": "r²SCAN+rVV10", "starting_structure": "a measured one from the Crystallography Open Database"}, "ground_state": {"method": "r²SCAN+rVV10", "program": "dft", "energy_above_hull_meV_per_atom": 0, "magnetic_order": "none"}, "notes_on_the_results": {"notes": ["A reflectance is a flat surface's at normal incidence, and the colour is that of its mirror reflection in daylight. They and ε are means over polarisations. The film is free-standing, and the sunlight is AM1.5G. The sphere is far smaller than the wavelength, and a value for a range is a mean over photon energy.", "The crystal is so anisotropic that the film is calculated from the whole tensor of ε, and not from its mean. The film's value is the daylight that passes through flat grains which are much wider than the wavelength, averaged over all their orientations, for unpolarised light that falls face on. A single crystal 10 nm thick would pass 25 to 40%, depending on its orientation. A film whose grains are far smaller than its thickness would pass 33%, by Bruggeman's effective medium. We haven't tested either model of the grains against a measured film, and grains of a size between them can give a value outside both.", "The free electrons' plasma energy is 3.69 eV (2.9 along a, 5.6 along b and 0.9 along c). The plasmon is given for light polarised along b, where the crystal conducts best. That polarisation's ε₁ first rises through zero at 1.07 eV, but with an ε₂ of 13 that is too damped to count as a plasmon. The lowest zero that is sharp, or has little loss, is the plasmon at 10.49 eV.", "Up to 8 eV, the mean ε₂ of the transitions between bands has local peaks of 18 at 1.6 eV and 14 at 2.7 eV. For light polarised along b, the ε₂ of the transitions between bands is already over 1 at 0.3 eV, the lowest energy that is looked at, so no onset is given. A clear window, in which it stays under 1 just above the plasmon, is looked for only where the plasmon lies under 5 eV.", "At 633 nm, by axis, ε is 9.8 + 13i along a, −13 + 17i along b and 10 + 6.0i along c. Depending on the polarisation, it reflects 41% along a, 69% along b and 32% along c, a contrast of 36 points by the unrounded values.", "The absorption of a small sphere of it in water has no strong, clear peak between 0.5 and 5 eV, but rises to 80 μm² per μm³ by 5 eV. The sphere's plasmon needs ε₁ near −3.5 and a small ε₂.", "From 0.56 eV to 0.95 eV the crystal is hyperbolic: ε₁ is negative for one polarisation and positive for another, and in both larger in size than ε₂. The loss matters least at 0.70 eV, where ε is 4.3 + 8.7i along a, −43 + 21i along b and 6.4 + 3.1i along c. Its lower end is set by the positive ε₁, where ε is 3.9 + 4.4i along c. Its upper end is set by the negative ε₁, where ε is −12 + 12i along b."]}, "run_times": {"this_property": ["r²SCAN+rVV10 single point with independent-particle optics (5 atoms, 360 k-points, 59 empty bands): 15 min on 4 vCPUs (Intel Xeon)."]}}